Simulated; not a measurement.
{"formula": "Na3Ni(CO3)(PO4)", "space_group": "P2_1/m", "property": "electronic permittivity and Born charges", "method": {"name": "HSE06 perturbation theory, with the ions held, on the structure from r²SCAN+U (U = 2.4 eV on Ni), in its magnetic order and averaged over that order's domains", "program": "dft", "known_error": "In our tests of HSE06 on 15 magnetic insulators, beside four in which it gave no value or didn't finish, the electronic permittivity was typically 6% from the measured one, and no crystal's mean error was much over 10%, except in two compounds of Eu, whose values were 20 and 51% too high."}, "notes": ["The indices and the reflectance, at normal incidence, hold well below the gap and above the vibrations, and the polarisability is by Clausius and Mossotti's relation. A single permittivity is a mean over directions, and the single index and the reflectance follow from the mean electronic permittivity. The principal indices are listed lowest first, and the birefringence is their spread.", "Tensors have x along a and y in the plane of a and b, and a Born tensor is that of the atom at its site's listed position, with a row for each direction of the field. An element's sites are numbered in the structure's order.", "The structure's stability wasn't tested in HSE06.", "The remaining notes are on the crystal's structure and ground state.", "In our tests on oxides of divalent Mn or Ni, the gap in r²SCAN with a U was mostly too narrow, by up to 1.8 eV.", "r²SCAN+U can choose the wrong magnetic order, or give one to a crystal that really has none."], "caution": "The crystal's structure or ground state is in some doubt; see the notes after the results.", "values": {"electronic_permittivity": 2.51, "refractive_index": 1.58, "principal_refractive_indices": [1.554, 1.576, 1.62], "birefringence": 0.066, "reflectance_below_the_gap": 0.051, "electronic_polarisability_Å3_per_formula_unit": 11.8, "electronic_permittivity_tensor": [[2.48, 0, -0.01], [0, 2.41, 0], [-0.01, 0, 2.62]], "born_charges_e": [{"site": "Na1", "mean": 1.09, "tensor": [[1.1, 0, 0.01], [0, 1.0, 0], [-0.01, 0, 1.17]]}, {"site": "Na2", "mean": 1.13, "tensor": [[1.2, 0.02, -0.03], [0.01, 1.06, -0.01], [0.02, 0.04, 1.12]]}, {"site": "Ni", "mean": 2.13, "tensor": [[1.76, 0, 0.02], [0, 2.32, 0], [-0.15, 0, 2.31]]}, {"site": "C", "mean": 2.05, "tensor": [[2.49, 0, -0.06], [0, 0.33, 0], [-0.08, 0, 3.34]]}, {"site": "P", "mean": 3.41, "tensor": [[3.37, 0, -0.28], [0, 3.59, 0], [0.31, 0, 3.29]]}, {"site": "O1", "mean": -1.65, "tensor": [[-1.86, 0, 0.81], [0, -1.14, 0], [0.56, 0, -1.93]]}, {"site": "O2", "mean": -1.42, "tensor": [[-1.76, 0, -0.36], [0, -0.73, 0], [-0.36, 0, -1.76]]}, {"site": "O3", "mean": -1.64, "tensor": [[-2.28, 0, -0.38], [0, -1.17, 0], [-0.48, 0, -1.48]]}, {"site": "O4", "mean": -1.46, "tensor": [[-1.02, 0, 0.13], [0, -0.75, 0], [0.12, 0, -2.63]]}, {"site": "O5", "mean": -1.41, "tensor": [[-1.86, 0, 0.34], [0, -0.7, 0], [0.38, 0, -1.66]]}, {"site": "O6", "mean": -1.68, "tensor": [[-1.17, -0.16, -0.09], [-0.24, -2.43, -0.49], [-0.16, -0.44, -1.44]]}]}, "structure": {"cell": {"a": 5.097, "b": 6.578, "c": 8.819, "beta": 90.73}, "sites": [["Na", "2e", 0.232, 0.25, 0.0817], ["Na", "4f", 0.2509, 0.5049, 0.7315], ["Ni", "2e", 0.7803, 0.25, 0.6512], ["C", "2e", 0.7249, 0.25, 0.9368], ["P", "2e", 0.2918, 0.25, 0.4152], ["O", "2e", 0.1485, 0.25, 0.5667], ["O", "2e", 0.5176, 0.25, 0.8514], ["O", "2e", 0.5916, 0.25, 0.4474], ["O", "2e", 0.7088, 0.25, 0.0814], ["O", "2e", 0.9506, 0.25, 0.8719], ["O", "4f", 0.2199, 0.0631, 0.3168]], "relaxed_in": "r²SCAN+U (U = 2.4 eV on Ni)", "starting_structure": "a calculated one from the Materials Project"}, "ground_state": {"method": "r²SCAN+U", "program": "dft", "energy_above_hull_meV_per_atom": 0, "magnetic_order": "antiferromagnetic"}, "notes_on_the_results": {"notes": ["The remaining notes are on the crystal's structure and ground state.", "Learned potentials relaxed some other structures of this formula and put them higher, and DFT didn't calculate them, so one may still be lower."]}, "run_times": {"this_property": ["HSE06 single point (52 atoms, 8 k-points, spin-polarised): 63 s on 16 vCPUs (AMD EPYC).", "HSE06 DFPT permittivity and Born charges with their ground state (52 atoms, 8 k-points, further k-points of its own for the field's response, spin-polarised): 16 min on 32 vCPUs (AMD EPYC).", "Together these used 8.6 vCPU-hours."]}}